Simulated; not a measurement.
{"formula": "Fr2AgPuBr6", "space_group": "Fm-3m", "property": "effective masses", "method": {"name": "r²SCAN+rVV10 without spin–orbit coupling or phonons, as the bare bands' conductivity masses, averaged over each edge's carriers at 300 K", "program": "The DFT code and BoltzTraP2 26.3.1"}, "notes": ["The distance to the next band is the least at one k-point, among the states within 0.1 eV of the edge.", "The masses are averaged over magnetic domains.", "A density-of-states mass is that of one band with both spins which would hold as many carriers.", "Spin–orbit coupling splits a degenerate valence top, and in our tests on nine cubic crystals made the holes' density-of-states mass 1.8 times lighter.", "The moments are held in their order, which a real crystal may have lost at 300 K. Another order, even of nearly the same energy, can halve or double a heavy mass.", "Values are capped at 50 mₑ. A heavier mass is only rough, and the interpolation's noise can make it far too light.", "The calculated cell is nearly 2 copies of a smaller one. That folds the bands, so the next band can be the same one, brought from another wavevector.", "In reality an actinide's 5f bands are much changed by spin–orbit coupling and by correlation, which are left out, so the figures for any edge that is made of them are only a rough guide.", "The remaining notes are on the crystal's structure and ground state.", "Nearly all the compounds of Fr from which the hull is built are copies of like elements' compounds, so a missing competing phase is likelier than usual.", "A partly filled 5f shell has several states in r²SCAN, and a calculation can end in one that is up to 0.1 eV per atom above the lowest, with another gap and another ranking of the magnetic orders.", "r²SCAN puts the filled 5f levels of plutonium too high and the empty ones too low, so the real gap may be much wider than r²SCAN's, as it was by 1.5 to 2 eV in our tests of three dioxides.", "The ground state's two gaps alone don't show whether spin–orbit coupling has inverted the bands.", "With spin–orbit coupling a gap in r²SCAN+rVV10 is usually too narrow, unless the bands are inverted, so it needn't be nearer the real one than the gap without.", "r²SCAN+rVV10 can choose the wrong magnetic order, or give one to a crystal that really has none."], "caution": "Some of these results are doubtful; see the notes after them.", "values": {"electron_mass_mₑ": 9.0, "electron_density_of_states_mass_mₑ": 8.1, "effective_density_of_conduction_states_at_300_K_per_cm3": 5.8e+20, "distance_to_the_next_conduction_band_of_its_spin_eV": 0.0, "distance_to_the_conduction_bottom_of_the_other_spin_eV": 1.64, "hole_mass_mₑ": "over 50", "hole_density_of_states_mass_mₑ": 22, "effective_density_of_valence_states_at_300_K_per_cm3": 2.6e+21, "distance_to_the_next_valence_band_of_its_spin_eV": 0.0, "distance_to_the_valence_top_of_the_other_spin_eV": 1.0}, "structure": {"cell": {"a": 11.316}, "sites": [["Fr", "8c", 0.25, 0.25, 0.25], ["Ag", "4a", 0, 0, 0], ["Pu", "4b", 0.5, 0.5, 0.5], ["Br", "24e", 0.2486, 0, 0]], "relaxed_in": "r²SCAN+rVV10", "starting_structure": "a guess, made by putting other elements into another crystal's structure, with its cell estimated from like compounds, by learned potentials and a fit to DFT's volumes"}, "ground_state": {"method": "r²SCAN+rVV10", "program": "dft", "energy_above_hull_meV_per_atom": 0, "magnetic_order": "ferromagnetic", "kind_of_order_is_decided_in_this_method": false}, "notes_on_the_results": {"notes": ["Spin–orbit coupling, which is left out, takes much of r²SCAN+rVV10's gap, so the real masses may be far from these, and even several times lighter.", "Two bands of one spin meet at the conduction bottom, to within 5 meV.", "Holes: 6300 mₑ in all directions. Their density-of-states mass, that of one band with both spins which would hold as many carriers as all their valleys do, is 22.1 mₑ. Two bands of one spin meet at the edge, to within 5 meV. The other spin's edge lies about 1.00 eV lower.", "The gap of these bands, 1.05 eV, is well under HSE06's, 3.17, so their edges may be other states than the real ones, or have other shapes.", "The remaining notes are on the crystal's structure and ground state.", "The ground state's moments on plutonium are the spins alone, without the orbital moments that spin–orbit coupling brings. The real moments on plutonium, and their order, may be quite different, or they may vanish.", "The magnetic order is undecided, since an order that lay near or below parallel spins in rougher runs has no final run on this structure.", "A distortion to a lower symmetry shifts atoms by up to 0.02 Å, which is averaged out in the structure that is given."], "on_the_method": {"known_error": "We have no test on magnets or on bands as narrow as its electrons' and holes', whose masses depend strongly on the functional, and whose real carriers often hop as small polarons."}}, "run_times": {"this_property": ["r²SCAN+rVV10 single point with band energies, 6 runs (20 atoms, 18 k-points, spin-polarised): from 66 s (bands at 2 k-points) to 9.5 min (bands at 320 k-points) on 16 vCPUs (Intel Xeon), summing to 23 min.", "BoltzTraP2, band interpolation and Boltzmann transport (20 atoms, 12 bands, 112 irreducible k-points): 4 s on 4 vCPUs (Intel Xeon).", "Together these used 6.2 vCPU-hours."]}}